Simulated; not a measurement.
{"formula": "C12H12ClCuN5O6", "space_group": "P-1", "property": "electric field gradients and quadrupole couplings", "method": {"name": "r²SCAN+rVV10", "program": "dft", "known_error": "In our tests on 74 crystals, none a known magnet or with a U, 83 quadrupole couplings lay typically 10% from the measured ones, but small ones can be far off, and in four salts with nearly degenerate d orbitals Fe's Mössbauer splittings were mostly 1.6 to 3 times too large."}, "notes": ["The gradients are for atoms at rest. Vzz is the tensor's principal value of largest size. A coupling is the size of eQVzz/h, for the isotope's tabulated quadrupole moment Q (Stone, IAEA, INDC(NDS)-0833, 2021). A site's number counts its element's sites in the structure's order.", "The gradients are those of the magnetic state, whose order, uneven filling of the orbitals or slight distortion can give a site a gradient or an asymmetry that the structure's symmetry forbids. Where it makes a site's atoms differ, the largest is given. An NQR line leaves out the hyperfine field of that order, which would split it.", "Our tests had no ²H, and no ¹⁴N in a molecule. Where water or a CH₃, NH₃ or NH₄ group turns, a measured coupling is an average, and can be far smaller.", "The remaining notes are on the crystal's structure and ground state.", "Without a U, the gap in r²SCAN+rVV10 of a compound with moments on an open d shell can be several times too narrow.", "r²SCAN+rVV10 can choose the wrong magnetic order, or give one to a crystal that really has none."], "caution": "Some of these results are doubtful; see the notes after them.", "values": {"sites": {"Cu": {"Vzz_1e21_V_per_m2": -13.2, "asymmetry": 0.25, "Vzz_axis": "along c", "isotope": "63Cu", "quadrupole_coupling_size_MHz": 70.4, "highest_NQR_line_MHz": 35.5}, "C1": {"Vzz_1e21_V_per_m2": 3.11, "asymmetry": 0.21}, "C2": {"Vzz_1e21_V_per_m2": -2.18, "asymmetry": 0.84}, "C3": {"Vzz_1e21_V_per_m2": -1.51, "asymmetry": 0.4}, "C4": {"Vzz_1e21_V_per_m2": 4.2, "asymmetry": 0.08}, "C5": {"Vzz_1e21_V_per_m2": 4.04, "asymmetry": 0.05}, "C6": {"Vzz_1e21_V_per_m2": 2.99, "asymmetry": 0.09}, "C7": {"Vzz_1e21_V_per_m2": 3.04, "asymmetry": 0.1}, "C8": {"Vzz_1e21_V_per_m2": -1.39, "asymmetry": 0.38}, "C9": {"Vzz_1e21_V_per_m2": 3.16, "asymmetry": 0.82}, "C10": {"Vzz_1e21_V_per_m2": 2.88, "asymmetry": 0.19}, "C11": {"Vzz_1e21_V_per_m2": 3.25, "asymmetry": 0.82}, "C12": {"Vzz_1e21_V_per_m2": -2.21, "asymmetry": 0.9}, "O1": {"Vzz_1e21_V_per_m2": 19.7, "asymmetry": 0.04, "isotope": "17O", "quadrupole_coupling_size_MHz": 12.2, "highest_NQR_line_MHz": 3.65}, "O2": {"Vzz_1e21_V_per_m2": 19.4, "asymmetry": 0.02, "isotope": "17O", "quadrupole_coupling_size_MHz": 12.0, "highest_NQR_line_MHz": 3.61}, "O3": {"Vzz_1e21_V_per_m2": -13.5, "asymmetry": 0.78, "isotope": "17O", "quadrupole_coupling_size_MHz": 8.37, "highest_NQR_line_MHz": 2.3}, "O4": {"Vzz_1e21_V_per_m2": 19.6, "asymmetry": 0.04, "isotope": "17O", "quadrupole_coupling_size_MHz": 12.1, "highest_NQR_line_MHz": 3.64}, "O5": {"Vzz_1e21_V_per_m2": 19.7, "asymmetry": 0.07, "isotope": "17O", "quadrupole_coupling_size_MHz": 12.2, "highest_NQR_line_MHz": 3.65}, "O6": {"Vzz_1e21_V_per_m2": -13.4, "asymmetry": 0.85, "isotope": "17O", "quadrupole_coupling_size_MHz": 8.29, "highest_NQR_line_MHz": 2.24}, "N1": {"Vzz_1e21_V_per_m2": 5.99, "asymmetry": 0.77, "isotope": "14N", "quadrupole_coupling_size_MHz": 2.96, "highest_NQR_line_MHz": 2.79}, "N2": {"Vzz_1e21_V_per_m2": 5.97, "asymmetry": 0.78, "isotope": "14N", "quadrupole_coupling_size_MHz": 2.95, "highest_NQR_line_MHz": 2.79}, "N3": {"Vzz_1e21_V_per_m2": -5.71, "asymmetry": 0.04, "isotope": "14N", "quadrupole_coupling_size_MHz": 2.82, "highest_NQR_line_MHz": 2.15}, "N4": {"Vzz_1e21_V_per_m2": -6.9, "asymmetry": 0.38, "isotope": "14N", "quadrupole_coupling_size_MHz": 3.41, "highest_NQR_line_MHz": 2.89}, "N5": {"Vzz_1e21_V_per_m2": -5.77, "asymmetry": 0.02, "isotope": "14N", "quadrupole_coupling_size_MHz": 2.85, "highest_NQR_line_MHz": 2.16}, "H1": {"Vzz_1e21_V_per_m2": 2.82, "asymmetry": 0.03, "isotope": "2H", "quadrupole_coupling_size_MHz": 0.195, "highest_NQR_line_MHz": 0.148}, "H2": {"Vzz_1e21_V_per_m2": 2.78, "asymmetry": 0.05, "isotope": "2H", "quadrupole_coupling_size_MHz": 0.192, "highest_NQR_line_MHz": 0.147}, "H3": {"Vzz_1e21_V_per_m2": 2.83, "asymmetry": 0.04, "isotope": "2H", "quadrupole_coupling_size_MHz": 0.195, "highest_NQR_line_MHz": 0.149}, "H4": {"Vzz_1e21_V_per_m2": 4.09, "asymmetry": 0.1, "isotope": "2H", "quadrupole_coupling_size_MHz": 0.283, "highest_NQR_line_MHz": 0.219}, "H5": {"Vzz_1e21_V_per_m2": 2.88, "asymmetry": 0.05, "isotope": "2H", "quadrupole_coupling_size_MHz": 0.199, "highest_NQR_line_MHz": 0.152}, "H6": {"Vzz_1e21_V_per_m2": 3.06, "asymmetry": 0.15, "isotope": "2H", "quadrupole_coupling_size_MHz": 0.211, "highest_NQR_line_MHz": 0.166}, "H7": {"Vzz_1e21_V_per_m2": 2.87, "asymmetry": 0.05, "isotope": "2H", "quadrupole_coupling_size_MHz": 0.198, "highest_NQR_line_MHz": 0.151}, "H8": {"Vzz_1e21_V_per_m2": 2.84, "asymmetry": 0.06, "isotope": "2H", "quadrupole_coupling_size_MHz": 0.196, "highest_NQR_line_MHz": 0.15}, "H9": {"Vzz_1e21_V_per_m2": 2.8, "asymmetry": 0.07, "isotope": "2H", "quadrupole_coupling_size_MHz": 0.193, "highest_NQR_line_MHz": 0.148}, "H10": {"Vzz_1e21_V_per_m2": 2.84, "asymmetry": 0.08, "isotope": "2H", "quadrupole_coupling_size_MHz": 0.196, "highest_NQR_line_MHz": 0.151}, "H11": {"Vzz_1e21_V_per_m2": 3.29, "asymmetry": 0.13, "isotope": "2H", "quadrupole_coupling_size_MHz": 0.228, "highest_NQR_line_MHz": 0.178}, "H12": {"Vzz_1e21_V_per_m2": 3.97, "asymmetry": 0.11, "isotope": "2H", "quadrupole_coupling_size_MHz": 0.274, "highest_NQR_line_MHz": 0.213}, "Cl": {"Vzz_1e21_V_per_m2": -0.46, "asymmetry": 0.7, "isotope": "35Cl", "quadrupole_coupling_size_MHz": 0.904, "highest_NQR_line_MHz": 0.488}}}, "structure": {"cell": {"a": 9.117, "b": 9.819, "c": 9.941, "alpha": 110.06, "beta": 109.04, "gamma": 105.08}, "sites": [["Cu", "2i", 0.2053, 0.2143, 0.1215], ["C", "2i", 0.0097, 0.4476, 0.8197], ["C", "2i", 0.0271, 0.4198, 0.1467], ["C", "2i", 0.1007, 0.7438, 0.9567], ["C", "2i", 0.1241, 0.7023, 0.2866], ["C", "2i", 0.2205, 0.7568, 0.6791], ["C", "2i", 0.2389, 0.6166, 0.6601], ["C", "2i", 0.2885, 0.714, 0.3569], ["C", "2i", 0.3128, 0.9651, 0.0979], ["C", "2i", 0.3149, 0.5754, 0.3174], ["C", "2i", 0.3656, 0.8993, 0.7589], ["C", "2i", 0.4023, 0.6225, 0.7195], ["C", "2i", 0.4754, 0.1046, 0.1874], ["O", "2i", 0.0319, 0.038, 0.3217], ["O", "2i", 0.1431, 0.2446, 0.5872], ["O", "2i", 0.2248, 0.2606, 0.9238], ["O", "2i", 0.2764, 0.2734, 0.4244], ["O", "2i", 0.2954, 0.09, 0.5271], ["O", "2i", 0.5025, 0.6755, 0.131], ["N", "2i", 0.0407, 0.8555, 0.9691], ["N", "2i", 0.1745, 0.9951, 0.058], ["N", "2i", 0.1885, 0.4311, 0.2132], ["N", "2i", 0.2725, 0.8074, 0.037], ["N", "2i", 0.4574, 0.2427, 0.2096], ["H", "2i", 0.1, 0.8084, 0.3159], ["H", "2i", 0.1396, 0.4606, 0.8764], ["H", "2i", 0.0954, 0.7574, 0.634], ["H", "2i", 0.1448, 0.1706, 0.819], ["H", "2i", 0.1307, 0.5027, 0.6024], ["H", "2i", 0.3335, 0.2957, 0.9179], ["H", "2i", 0.3963, 0.8283, 0.4416], ["H", "2i", 0.3565, 0.0118, 0.7792], ["H", "2i", 0.4414, 0.5811, 0.3735], ["H", "2i", 0.4206, 0.516, 0.7115], ["H", "2i", 0.416, 0.7121, 0.088], ["H", "2i", 0.4385, 0.2518, 0.7543], ["Cl", "2i", 0.1859, 0.1613, 0.4652]], "relaxed_in": "r²SCAN+rVV10", "starting_structure": "a measured one from the Crystallography Open Database"}, "ground_state": {"method": "r²SCAN+rVV10", "program": "dft", "energy_above_hull_meV_per_atom": 429, "magnetic_order": "antiferromagnetic"}, "notes_on_the_results": {"notes": ["By Löwdin's projections, Cu's d orbitals hold 9.31 electrons, and dxy + dx²−y² − (dxz + dyz)/2 − dz² is −0.55, with z along the axis of Vzz. These counts move charge from anions to cations, so they compare only between sites with like neighbours, and to about 0.03 electron. A positive imbalance makes Vzz more positive, but uneven p orbitals, which aren't counted, often outweigh it.", "Where the asymmetry is near 1, Vzz's sign and axis say little."]}, "run_times": {"this_property": ["r²SCAN+rVV10 single point with electric field gradients (74 atoms, 4×4×4 k-mesh, spin-polarised): 9.2 min on 16 vCPUs (Intel Xeon).", "r²SCAN+rVV10 single point (74 atoms, 4×4×4 k-mesh, spin-polarised): 12 min on 16 vCPUs (Intel Xeon).", "Together these used 5.7 vCPU-hours."]}}